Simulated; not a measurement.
{"material": "Hf0.5Zr0.5O2 with Ge on 6.25% of the cation sites, as a (111) film at +3% biaxial strain", "series": ["Hf0.5Zr0.5O2 with 2 X on cation sites, in a cell of 32 formula units, as a (111) film at +3% strain: the element X changes", "Hf0.5Zr0.5O2 with 2 Ge on cation sites, in a cell of 32 formula units, as a (111) film: the strain changes", "Fluorite oxides with 2 Ge on cation sites, in a cell of 32 formula units, as a (111) film at +3% strain: the host changes"], "method": "Plane-wave PAW DFT in our DFT code, with static nuclei, in a neutral periodic cell of 32 formula units, Hf15Zr15Ge2O64. Structures were searched with the learned potential PET-MAD, which also proposed the steps, and relaxed on r²SCAN+rVV10's forces at the k-point (¼, ¼, ¼). Values in r²SCAN, PBEsol and LDA are each relaxed again in that functional, on its own lattice, and HSE06's are single points on the r²SCAN+rVV10 structures. Energies, gaps and charges are taken on four k-points that include Γ, after a search for lower electronic states, which also tries spin in the main method, and in the others if the gap is narrow. A gap is between the last filled and the first empty level there, a defect's included. The smooth cutoff is centred at 570 eV, or 510 eV in HSE06. The film is a bulk cell with no surfaces, whose plane is held at this strain from the same composition's stress-free polar phase (positive is tensile). It can stretch and shear out of that plane. The polar phase's long axis is a, its polar and spacer layers alternate along b, and its polar axis is c. Space groups are those of the pure oxides. Each phase was tested for a plateau by relaxing its atoms further, towards 0.001 eV/Å, and then its cell if they moved, and any fall of over 0.5 meV per formula unit was kept. The cations are in one fixed quasi-random arrangement. Coordinations are Hoppe's effective ones, with their weighted bond lengths. The search for the tetragonal phase leans against forms in which Hf and Zr lose their eighth bond, and of two searches for a sevenfold phase, one that keeps it whole is preferred to one that half collapses. Each rival phase is clamped to the same plane, in the lowest of the orientations that fit it best. The polar phase has the film's named orientation, and is listed again in its own lowest one, which is the fair match for its rivals. Lattices are in the first one's axes. The orientations that are tried follow the pure phase's shape and symmetry, so with dopants or vacancies an untried one can lie lower. The other methods keep the main one's orientations, which needn't be their lowest, as the functionals differ in how far they favour a denser one. A phase that wasn't found may last in an orientation that fits less well. Two cells' levels are lined up by the mean electrostatic potential at their O atoms. There is no vibrational, surface or interface energy.", "known_errors": ["The checks against measurements give mean differences, for r²SCAN+rVV10 unless another method is named. Our marks were set beforehand. A value's is in brackets, and changes between compositions or stresses have to be within 50% of their size, with 80% going the right way.", "The polar phase's lattice constants, against measured ones of HfO2 with Ce, Y or Zr and of ZrO2: 0.6% off on 16 values (mark 1%). This met our marks.", "The HSE06 gap, against a film of Hf0.5Zr0.5O2: 6% too high on 1 value (mark 10%). This met our marks.", "The tetragonal phase's energy over the monoclinic's at 0 K, against the heats of that change in hot HfO2 and ZrO2: 28% too high on 2 values (mark 30%); the change is 98% off. This missed our marks.", "Whether the dopants with which one lab found a high remanent polarisation (Y, La, Sr, Ba, Nd, Sm and Er) favour polar over monoclinic HfO2, at 6.25%, more than those with a low one (Al, Ga, In, Mg, Co and Ni): 42 of 42 pairs go the right way. This met our marks. The order within either group wasn't tested.", "Which way HfO2's phases move with more Y, Sr, Ba, Mg or Ce, against experiment: 5 of 6 go the right way. This met our marks. The wrong one is Mg's.", "Other dopants weren't checked, nor the effects of vacancies or strain.", "VASP's r²SCAN+rVV10 differs by 6% on 23 energies (of 36 meV per formula unit on average).", "In undoped crystals, on 33 energies (of 47 meV per formula unit on average), the differences from the RPA are 6% for r²SCAN+rVV10, 33% for r²SCAN, 13% for PBEsol, 35% for LDA and 50% for HSE06.", "A doped cell's stress-free phases are searched twice, the second time harder. So a lower form may remain.", "Another quasi-random arrangement of the dopants changed 84 energies between phases by 24% on average, and 28 meV per formula unit at most."], "doubts": ["Some of these results are doubtful; see the notes after them."], "energy_over_the_monoclinic_phase_meV_per_formula_unit": {"antipolar orthorhombic (Pbca)": {"r²SCAN+rVV10": 70.0, "r²SCAN": 84.7, "PBEsol": 77.7, "LDA": 67.5, "HSE06": 81.9, "methods_agree_on_the_sign": "yes"}, "tetragonal (P4₂/nmc)": {"r²SCAN+rVV10": 5.1, "r²SCAN": 9.4, "PBEsol": 17.7, "LDA": 10.7, "HSE06": 3.6, "methods_agree_on_the_sign": "yes"}}, "lowest_of_these": {"r²SCAN+rVV10": "monoclinic", "r²SCAN": "monoclinic", "PBEsol": "monoclinic", "LDA": "monoclinic", "HSE06": "monoclinic"}, "phases": {"polar orthorhombic (Pca2₁)": {"search": "PET-MAD relaxed 1 start, of which 0 kept this phase, and r²SCAN+rVV10 refined 1.", "not_found": "In r²SCAN+rVV10 it distorted past our own limits for counting it as that phase, or changed its variant. It ended 0.34 Å rms from the pure polar phase, with 8 atoms over 0.7 Å from its sites, and 43% of the way to the monoclinic phase. That end lies at +10.1 meV per formula unit from the monoclinic phase."}, "monoclinic (P2₁/c)": {"search": "PET-MAD relaxed 18 starts, of which 18 kept this phase, and r²SCAN+rVV10 refined 4.", "r²SCAN+rVV10": {"a_b_c_A": [5.171, 5.304, 4.975], "angles_deg": [91.0, 95.7, 91.5], "volume_per_cation_site_A3": 33.92, "by_element": {"Ge": {"coordination": 5.7, "bond_A": 1.938, "bader_charge_e": 2.5}, "Hf": {"coordination": 6.6, "bond_A": 2.128, "bader_charge_e": 2.72}, "Zr": {"coordination": 6.5, "bond_A": 2.135, "bader_charge_e": 2.68}, "O": {"coordination": 3.3, "bond_A": 2.115, "bader_charge_e": -1.34}}, "mean_stress_in_the_plane_GPa": 1.2}, "r²SCAN": {"a_b_c_A": [5.201, 5.308, 4.989], "angles_deg": [91.0, 95.6, 91.5]}, "PBEsol": {"a_b_c_A": [5.164, 5.302, 4.966], "angles_deg": [91.0, 95.7, 91.4]}, "LDA": {"a_b_c_A": [5.108, 5.268, 4.924], "angles_deg": [90.9, 95.8, 91.4]}, "gap_eV": {"r²SCAN+rVV10": 4.06, "r²SCAN": 4.08, "PBEsol": 3.44, "LDA": 3.46, "HSE06": 5.18}}, "antipolar orthorhombic (Pbca)": {"search": "PET-MAD relaxed 22 starts, of which 22 kept this phase, and r²SCAN+rVV10 refined 3.", "r²SCAN+rVV10": {"a_b_c_A": [5.294, 5.074, 5.106], "angles_deg": [92.2, 92.7, 92.7], "volume_per_cation_site_A3": 34.19, "by_element": {"Ge": {"coordination": 4.9, "bond_A": 1.9, "bader_charge_e": 2.46}, "Hf": {"coordination": 6.7, "bond_A": 2.149, "bader_charge_e": 2.73}, "Zr": {"coordination": 6.7, "bond_A": 2.161, "bader_charge_e": 2.69}, "O": {"coordination": 3.2, "bond_A": 2.132, "bader_charge_e": -1.35}}, "mean_stress_in_the_plane_GPa": 10.2}, "r²SCAN": {"a_b_c_A": [5.309, 5.089, 5.119], "angles_deg": [92.1, 92.8, 92.7]}, "PBEsol": {"a_b_c_A": [5.287, 5.069, 5.1], "angles_deg": [92.2, 92.6, 92.6]}, "LDA": {"a_b_c_A": [5.242, 5.029, 5.058], "angles_deg": [92.2, 92.5, 92.6]}, "gap_eV": {"r²SCAN+rVV10": 3.93, "r²SCAN": 3.95, "PBEsol": 3.28, "LDA": 3.3, "HSE06": 5.05}}, "tetragonal (P4₂/nmc)": {"search": "PET-MAD relaxed 19 starts, of which 19 kept this phase, and r²SCAN+rVV10 refined 2.", "r²SCAN+rVV10": {"a_b_c_A": [5.254, 5.077, 5.138], "angles_deg": [91.8, 92.8, 93.1], "volume_per_cation_site_A3": 34.16, "by_element": {"Ge": {"coordination": 4.0, "bond_A": 1.795, "bader_charge_e": 2.49}, "Hf": {"coordination": 6.2, "bond_A": 2.119, "bader_charge_e": 2.73}, "Zr": {"coordination": 6.5, "bond_A": 2.15, "bader_charge_e": 2.7}, "O": {"coordination": 3.0, "bond_A": 2.098, "bader_charge_e": -1.35}}, "mean_stress_in_the_plane_GPa": 4.7, "rms_shift_from_the_pure_phase_A": 0.28, "share_of_Hf_and_Zr_with_eight_bonds_of_those_that_vacancies_allow": 0.3}, "r²SCAN": {"a_b_c_A": [5.276, 5.09, 5.148], "angles_deg": [91.8, 92.8, 93.1]}, "PBEsol": {"a_b_c_A": [5.239, 5.072, 5.133], "angles_deg": [91.8, 92.8, 93.2]}, "LDA": {"a_b_c_A": [5.183, 5.033, 5.095], "angles_deg": [91.7, 92.8, 93.2]}, "gap_eV": {"r²SCAN+rVV10": 4.66, "r²SCAN": 4.69, "PBEsol": 4.11, "LDA": 4.11, "HSE06": 5.83}}, "best-oriented polar": {"search": "PET-MAD relaxed 3 starts, of which 0 kept this phase, and r²SCAN+rVV10 refined 1.", "not_found": "In r²SCAN+rVV10 it distorted past our own limits for counting it as that phase. It ended 0.34 Å rms from the pure polar phase, with 8 atoms over 0.7 Å from its sites, and 43% of the way to the monoclinic phase. That end lies at +10.1 meV per formula unit from the monoclinic phase."}, "non-polar orthorhombic (Pbcn)": {"not_found": "It wasn't found without stress, so it wasn't tried as a film."}}, "r²SCAN+rVV10_structure_of_the_polar_start's_end": {"cell_A": [[10.597, -0.086, -0.301], [-0.275, 10.251, -0.301], [-0.275, -0.086, 10.103]], "fractional_positions": {"Ge": "0.0244 0.0019 0.0085; 0.2236 0.4826 0.2658", "Hf": "0.0306 0.0187 0.5129; 0.9860 0.2673 0.7766; 0.0106 0.5117 0.4898; 0.9881 0.7746 0.2803; 0.2772 0.2382 0.5082; 0.2577 0.7329 0.4865; 0.4812 0.2442 0.2556; 0.4851 0.2762 0.7789; 0.5311 0.5183 0.0102; 0.5083 0.5104 0.4894; 0.4908 0.7695 0.2751; 0.7337 0.9845 0.7725; 0.7579 0.2410 0.9848; 0.7769 0.2365 0.5047; 0.7778 0.7433 0.0081", "Zr": "0.9833 0.2329 0.2429; 0.0263 0.5183 0.0110; 0.9801 0.7422 0.7498; 0.2316 0.0094 0.2476; 0.2342 0.9793 0.7760; 0.2537 0.2472 0.0013; 0.2260 0.5105 0.7410; 0.2784 0.7331 0.0111; 0.5057 0.0168 0.9937; 0.5234 0.0167 0.5115; 0.4782 0.7373 0.7466; 0.7254 0.0097 0.2409; 0.7415 0.4773 0.2702; 0.7290 0.5123 0.7413; 0.7572 0.7426 0.4920", "O": "0.1332 0.1408 0.1253; 0.1185 0.1453 0.3797; 0.1904 0.1028 0.6219; 0.0903 0.1232 0.8822; 0.0669 0.4052 0.1824; 0.1816 0.4090 0.4265; 0.0612 0.4084 0.6570; 0.1528 0.3829 0.8965; 0.2026 0.5842 0.1171; 0.1092 0.6328 0.3599; 0.1283 0.6471 0.6186; 0.1176 0.6439 0.8785; 0.0548 0.9188 0.1686; 0.1549 0.8858 0.4028; 0.0609 0.9056 0.6813; 0.1699 0.9051 0.9517; 0.3801 0.1132 0.1248; 0.3645 0.0994 0.3806; 0.4388 0.1518 0.6203; 0.3528 0.1239 0.8726; 0.3082 0.3474 0.1888; 0.4264 0.3404 0.4238; 0.3135 0.3482 0.6842; 0.4139 0.3587 0.9471; 0.4478 0.6606 0.1074; 0.3527 0.5968 0.3539; 0.3764 0.6050 0.6107; 0.3653 0.6053 0.8703; 0.3112 0.8414 0.1895; 0.4163 0.8424 0.4420; 0.3079 0.8353 0.6675; 0.4049 0.8602 0.9054; 0.6355 0.1463 0.1179; 0.6149 0.1451 0.3739; 0.6926 0.0936 0.6076; 0.6019 0.1346 0.8639; 0.5642 0.4035 0.1813; 0.6743 0.4032 0.4401; 0.5567 0.4178 0.6679; 0.6544 0.3887 0.9003; 0.6997 0.5954 0.1104; 0.6085 0.6326 0.3636; 0.6283 0.6464 0.6184; 0.6156 0.6474 0.8762; 0.5530 0.9168 0.1678; 0.6539 0.8878 0.3997; 0.5601 0.9041 0.6831; 0.6713 0.9046 0.9435; 0.8936 0.1024 0.0932; 0.8647 0.1090 0.3623; 0.9399 0.1575 0.6053; 0.8433 0.1383 0.8420; 0.8179 0.3315 0.1659; 0.9115 0.3581 0.4028; 0.8130 0.3499 0.6781; 0.9121 0.3647 0.9346; 0.9476 0.6615 0.1120; 0.8638 0.6206 0.3657; 0.8801 0.6061 0.6162; 0.8639 0.6196 0.8722; 0.8108 0.8440 0.1888; 0.9142 0.8600 0.4442; 0.8115 0.8353 0.6771; 0.9186 0.8793 0.9170"}}, "notes_on_the_results": {"doubts": ["The cell that is listed as tetragonal is so only on average. It has distorted with the cell's own period, and only 30% of the Hf and Zr that could have eight bonds keep them. An undistorted tetragonal phase would lie higher."]}, "run_times": ["one phase's search with PET-MAD, and its r²SCAN+rVV10 relaxations in our DFT code, 5 runs (96 atoms): 207 to 347 s each on 4 vCPUs (AMD EPYC).", "one phase's search with PET-MAD, and its r²SCAN+rVV10 relaxations in our DFT code, 5 runs (96 atoms): 261 to 378 s each on 8 vCPUs (AMD EPYC).", "tighter r²SCAN+rVV10 relaxations of the phases in our DFT code, 4 runs (96 atoms): 62 to 395 s each on 8 vCPUs (AMD EPYC, Intel Xeon).", "one phase's r²SCAN+rVV10 relaxations in our DFT code as a clamped film, with starts and steps from PET-MAD, 5 runs (96 atoms): 183 to 844 s each on 8 vCPUs (AMD EPYC, Intel Xeon).", "r²SCAN+rVV10 single points in our DFT code, with a search for lower electronic states and Bader charges (96 atoms): 1,120 s on 8 vCPUs (Intel Xeon).", "the phases, bands and saddle relaxed again in r²SCAN, in our DFT code, with steps from PET-MAD (96 atoms): 394 s on 8 vCPUs (Intel Xeon).", "tighter r²SCAN relaxations of the phases in our DFT code (96 atoms): 214 s on 8 vCPUs (Intel Xeon).", "r²SCAN single points in our DFT code, with a search for lower electronic states (96 atoms): 286 s on 8 vCPUs (Intel Xeon).", "the phases, bands and saddle relaxed again in PBEsol, in our DFT code, with steps from PET-MAD (96 atoms): 215 s on 8 vCPUs (Intel Xeon).", "tighter PBEsol relaxations of the phases in our DFT code (96 atoms): 162 s on 8 vCPUs (Intel Xeon).", "PBEsol single points in our DFT code, with a search for lower electronic states (96 atoms): 88 s on 8 vCPUs (Intel Xeon).", "the phases, bands and saddle relaxed again in LDA, in our DFT code, with steps from PET-MAD (96 atoms): 170 s on 8 vCPUs (AMD EPYC).", "tighter LDA relaxations of the phases in our DFT code (96 atoms): 171 s on 8 vCPUs (AMD EPYC).", "LDA single points in our DFT code, with a search for lower electronic states (96 atoms): 75 s on 8 vCPUs (AMD EPYC).", "HSE06 single points in our DFT code, with a search for lower electronic states (96 atoms): 29 s on one H100."]}